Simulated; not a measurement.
{"formula": "ScPtSn", "space_group": "P-62c", "property": "Mössbauer parameters", "of": {"nucleus": "119Sn"}, "method": {"name": "r²SCAN", "program": "dft", "known_error": "In our tests its isomer shifts missed 27 measured ones by 0.12 mm/s on average, and its splittings were typically a quarter off, and too large for tin(II)."}, "notes": ["The parameters are for atoms at rest. Velocities are for the γ ray of 23.87 keV. The splitting has the sign of eQVzz, for the excited level's tabulated quadrupole moment Q of −132 mb (Stone, IAEA, INDC(NDS)-0833, 2021).", "The isomer shift is against CaSnO₃ or SnO₂, from the density at the nucleus by a straight line that is fitted to the measured shifts of 27 sites. How well it ranks similar crystals hasn't been tested.", "Spin–orbit coupling is left out, which can move the gradients at and beside Pt and Sn. In our tests it moved some heavy elements' by next to nothing, and Bi's in Bi₂Se₃ by over half.", "The remaining notes are on the crystal's structure and ground state.", "A real form can lie above another if it is made at high pressure or temperature. DFT can also misrank two forms, as r²SCAN puts rutile above anatase, and hcp Co above bcc."], "structure": {"cell": {"a": 7.414, "c": 7.357}, "sites": [["Sc", "6h", 0.0181, 0.4041, 0.25], ["Pt", "2b", 0, 0, 0.25], ["Pt", "4f", "1/3", "2/3", 0.5377], ["Sn", "6g", 0.7264, 0, 0]], "relaxed_in": "r²SCAN", "starting_structure": "a measured one from the Crystallography Open Database"}, "values": {"sites": {"Sn": {"isomer_shift_mm_per_s": 1.6, "quadrupole_splitting_mm_per_s": 0.85, "Vzz_1e21_V_per_m2": -9.42, "asymmetry": 0.77, "Vzz_axis": "at 40° to its shortest bond (to Pt)"}}}, "ground_state": {"method": "r²SCAN", "program": "dft", "energy_above_hull_meV_per_atom": 28, "magnetic_order": "none"}, "notes_on_the_results": {"notes": ["At Sn, a coarser mesh of k-points changes the quadrupole splitting by 0.04 mm/s.", "By Löwdin's projections, Sn's valence shell holds 1.41 s and 3.09 p electrons, of which the p orbital along the axis of Vzz holds 1.13 electrons, and the two across it 0.98 each on average. These counts move charge from anions to cations, so they compare only between sites with like neighbours, and to about 0.03 electron. In our tests an imbalance of under 0.2 electron followed the gradient poorly. In a few test crystals an s electron was worth about +3.6 mm/s of shift, and a p electron −0.4.", "The remaining notes are on the crystal's structure and ground state.", "The crystal lies 28 meV per atom above another structure of this formula, one from OQMD in space group F-43m."]}, "run_times": {"this_property": ["r²SCAN single point with electric field gradients, 2 runs (18 atoms): 17 s (7×7×7 k-mesh) and 28 s (9×9×9 k-mesh) on 16 vCPUs (AMD EPYC).", "r²SCAN single point (18 atoms, 7×7×7 k-mesh): 27 s on 16 vCPUs (AMD EPYC).", "Together these used 19 vCPU-minutes."]}}